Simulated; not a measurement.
{"formula": "BaO2", "space_group": "I4/mmm", "property": "core-level binding energy in X-ray photoemission", "of": {"line": "O 1s"}, "method": {"name": "HSE06 without the valence electrons' spin–orbit coupling, with a core electron taken out of one atom in a supercell of 48 atoms, and the valence electrons relaxed (ΔSCF)", "program": "dft", "known_error": "In our tests without moments, this calculation in HSE06 missed 25 measured lines of B to Ti by 0.45 eV on average, mostly on the low side."}, "notes": ["The hole leaves the supercell charged. The DFT code adds 0.67 eV for its periodic images, with the electrons' permittivity of 3.3 to 3.5 that it gives in r²SCAN.", "Counted from the valence band's top, an energy tells as much of that top as of the atom's charge, and a spectrum that is counted from the Fermi level would lie higher.", "The energies are the calculation's own, with no measured line to set their scale. In the supercell, the DFT code's search for a lower state of the electrons was off. Satellites, vibrations and surfaces are left out.", "The remaining notes are on the crystal's structure and ground state.", "The gap in r²SCAN is typically 20 to 30% too narrow, by our tests."], "caution": "The crystal's structure or ground state is in some doubt; see the notes after the results.", "values": {"binding_energy_from_the_valence_band_top_eV": 528.96, "counted_from": "the valence band's top"}, "structure": {"cell": {"a": 3.81, "c": 6.858}, "sites": [["Ba", "2a", 0, 0, 0], ["O", "4e", 0, 0, 0.3921]], "relaxed_in": "r²SCAN", "starting_structure": "a measured one from the Crystallography Open Database"}, "ground_state": {"method": "r²SCAN", "program": "dft", "energy_above_hull_meV_per_atom": 0, "magnetic_order": "none"}, "notes_on_the_results": {"notes": ["The same calculation in plain r²SCAN gives 530.48 eV. Part of that difference is the core's own, and alike in all of the element's crystals.", "The remaining notes are on the crystal's structure and ground state.", "Learned potentials relaxed some other structures of this formula and put them higher, and DFT didn't calculate them, so one may still be lower."]}, "run_times": {"this_property": ["HSE06 single point (3 atoms, 128 k-points): 4 s on 16 vCPUs (AMD EPYC).", "r²SCAN DFPT permittivity and Born charges with their ground state (3 atoms, 432 k-points, 432-point k-mesh for the density and further k-points of its own for the field's response): 6 s on 4 vCPUs (AMD EPYC).", "pydefect, image-charge correction: 1 s on 4 vCPUs (AMD EPYC).", "HSE06 ΔSCF core-level binding energy from a ground state and a spin-polarised core-hole run (48 atoms, 2×2×2 k-mesh): 6.2 min on 16 vCPUs (AMD EPYC).", "r²SCAN single point (3 atoms, 128 k-points): 4 s on 4 vCPUs (AMD EPYC).", "r²SCAN ΔSCF core-level binding energy from a ground state and a spin-polarised core-hole run (48 atoms, 2×2×2 k-mesh): 27 s on 16 vCPUs (Intel Xeon).", "Together these used 1.8 vCPU-hours."]}}